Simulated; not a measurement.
{"formula": "Hf4BN2", "space_group": "Cmcm", "property": "orbital make-up of the electronic states", "method": {"name": "r²SCAN, with Löwdin's projections of the states", "program": "our DFT code", "known_error": "In our tests on 61 crystals, our DFT code and VASP agreed within 0.05 eV on a centre and 1 point on a share nine times in ten, but another choice of orbitals often changes a share by 10 to 60% of itself, and typically moves a centre by 0.1 eV, or by 0.3 for an early metal's d and 0.7 for a metal's p."}, "notes": ["Our DFT code projects the states on free atoms' orbitals, made orthogonal by Löwdin's method, and our own script averages over energy, so counts and shares are approximate.", "A shell's centre is the mean energy of the middle 80% of its filled states, over all its element's atoms, and its marks are the means around their 10% and 90% points. Its count includes its share of the bonds, so a formally empty shell has one too.", "What a shell has below the lowest energy that is counted, as in the 2s bands of N, O and F, is left out, so its count can be short.", "Energies are from the Fermi level, and states are counted down to −12 eV. A shell may have gaps between its marks, so its centre is a mean and needn't be a level. Weight in a distant band can pull a mark far out, and the centre too.", "Densities of states are of both spins, and are converged to about 5%, except beside narrow peaks and in dips. Those at the Fermi level are averaged over about 0.1 eV, so beside a steep edge they take in its tail.", "The rest of the states lies in shells that aren't named, such as most elements' outer s, or in no orbital, as between the atoms. Most metals' empty p shells aren't projected on, so their neighbours' counts and shares take in part of that weight.", "These states are calculated without spin–orbit coupling, which would split Hf 5d."], "structure": {"cell": {"a": 3.276, "b": 10.559, "c": 11.003}, "sites": [["Hf", "4a", 0, 0, 0], ["Hf", "4c", 0, 0.4441, 0.25], ["Hf", "8f", 0, 0.2719, 0.6165], ["B", "4c", 0, 0.1079, 0.25], ["N", "8f", 0, 0.3649, 0.0636]], "relaxed_in": "r²SCAN", "starting_structure": "a calculated one from the Alexandria database"}, "values": {"filled_shells": {"Hf 5d": {"electrons_per_atom": 2.7, "centre_eV": -3.0, "lower_mark_eV": -6.6, "upper_mark_eV": -0.5}, "B 2p": {"electrons_per_atom": 2.6, "centre_eV": -2.54, "lower_mark_eV": -4.3, "upper_mark_eV": -1.0}, "N 2p": {"electrons_per_atom": 4.1, "centre_eV": -5.38, "lower_mark_eV": -6.8, "upper_mark_eV": -3.7}}, "states_at_the_fermi_level_per_eV_per_atom": 0.28, "mean_states_per_eV_per_atom_in_ranges_from_the_fermi_level": {"−1.5 to 0 eV": 0.45, "−0.3 to 0 eV": 0.34, "0 to 0.3 eV": 0.29, "0 to 1.5 eV": 0.32}, "shares_at_the_fermi_level_percent": {"Hf 5d": 81, "N 2p": 7, "B 2p": 5, "the rest": 7}, "states_at_the_fermi_level_per_eV_per_atom_of_its_element": {"Hf 5d": 0.4, "B 2p": 0.096, "N 2p": 0.068}}, "ground_state": {"method": "r²SCAN", "program": "our DFT code", "energy_above_hull_meV_per_atom": 57, "magnetic_order": "none"}, "notes_on_the_results": {"notes": ["Within 1.5 eV of the Fermi level the density of states, per eV and atom and averaged over about 0.1 eV, is highest (0.54) at −1.05 eV. It stays above half of that from −1.73 to +0.38 eV, which reaches beyond those 1.5 eV. Within 1.5 eV of the Fermi level it is lowest (0.20) at +0.60 eV."]}, "run_times": {"this_property": ["Our DFT code, r²SCAN single point with density of states (14 atoms, 484 k-points, 2,646-point k-mesh for the density of states): 70 s on 16 vCPUs (AMD EPYC)."]}}